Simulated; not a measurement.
{"formula": "PbPtNpO6", "space_group": "P-31c", "property": "Bader charges", "method": {"name": "r²SCAN, with Bader's analysis of the density", "program": "our DFT code", "known_error": "In our tests on over 100 crystals, our DFT code's and VASP's mean charges of an element differed by 0.01 e in the median, and by about 0.3 e at most, in perchlorates, where our DFT code's match a calculation with all the electrons."}, "notes": ["A Bader charge is not an oxidation state: in a salt it's usually smaller, and in an alloy it also counts how the atoms share the space.", "Our own script averages the atoms' charges, and gives any maximum of the density on a bond between two like atoms of a non-metal or metalloid to those atoms.", "The values leave out spin–orbit coupling.", "The remaining notes are on the crystal's structure and ground state.", "A partly filled 5f shell has several states in r²SCAN, and a calculation can end in one that is up to 0.1 eV per atom above the lowest, with another gap and another ranking of the magnetic orders.", "The ground state's moments on neptunium are the spins alone, without the orbital moments that spin–orbit coupling brings. The real moments on neptunium, and their order, may be quite different, or they may vanish.", "r²SCAN puts the filled 5f levels of neptunium too high and the empty ones too low, so the real gap may be much wider than r²SCAN's, as it was by 1.5 to 2 eV in our tests of three dioxides.", "With spin–orbit coupling a gap in r²SCAN is usually too narrow, so it needn't be nearer the real one than the gap without.", "r²SCAN can choose the wrong magnetic order, or give one to a crystal that really has none."], "caution": "The crystal's structure or ground state is in some doubt; see the notes after the results.", "structure": {"cell": {"a": 5.329, "c": 11.079}, "sites": [["Pb", "2b", 0, 0, 0], ["Pt", "2c", "1/3", "2/3", 0.25], ["Np", "2d", "2/3", "1/3", 0.25], ["O", "12i", 0.0087, 0.3637, 0.1479]], "relaxed_in": "r²SCAN", "starting_structure": "a calculated one from the Alexandria database"}, "values": {"mean_charges_e": {"Pb": 1.56, "Pt": 1.6, "Np": 2.76, "O": -0.99}, "mean_basin_volumes_Å3": {"Pb": 22.1, "Pt": 12.7, "Np": 14.3, "O": 14.5}}, "ground_state": {"method": "r²SCAN", "program": "our DFT code", "energy_above_hull_meV_per_atom": 54, "magnetic_order": "antiferromagnetic", "kind_of_order_is_decided_in_this_method": false}, "notes_on_the_results": {"notes": ["The remaining notes are on the crystal's structure and ground state.", "The magnetic order is undecided, since the lowest states are too close to rank with confidence.", "The gap depends on the order: in r²SCAN and on the same k-points, another state, with a net moment of 1.0 μB per formula unit, has a gap that is 0.08 eV narrower."]}, "run_times": {"this_property": ["Our DFT code, r²SCAN single point with Bader charges (18 atoms, 196 k-points, spin-polarised): 23 s on 16 vCPUs (AMD EPYC)."]}}